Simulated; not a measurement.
{"formula": "Ca2CuZn2P3", "space_group": "P6_3/mmc", "property": "Seebeck coefficient against doping and temperature", "of": {"carriers": "holes"}, "method": {"name": "Boltzmann equation at a constant relaxation time, on HSE06's bands with spin–orbit coupling, as our own script fitted them to its levels and r²SCAN's", "program": "The DFT code and BoltzTraP2 26.3.1", "known_error": "In our tests on 16 doped crystals with gaps under 1 eV in r²SCAN, it missed 66 measured coefficients by 20 μV/K in the median, and nine in ten by under 70. Our checks add no k-points between the lines that a note describes, so a value can occasionally be off by several times what they show, above all where many bands cross near an edge, as in a supercell."}, "notes": ["Each mass is that of one parabolic band with as many holes and the same conductivity or Seebeck coefficient. Those are of the holes alone, and count the undoped crystal's own among them.", "While one sign of carrier conducts, the coefficient depends on how the relaxation time changes with energy, and not on its length. The second set of values has scattering in proportion to the density of states, which in doped crystals missed measurements by more, nearly always falling short, and sometimes had the wrong sign.", "The highest power factor is sought among the dopings of 10¹⁷ to 10²¹ per cm³ that give the coefficient the carriers' own sign, and leave the Fermi level within 0.5 eV of the gap.", "Doping only moves the Fermi level in the static crystal's bands, which is crude at 10²¹ per cm³. Phonon drag and polarons are left out, and whether the crystal can be so doped or so heated isn't calculated."], "caution": "Some of these results are doubtful; see the notes after them.", "structure": {"cell": {"a": 4.015, "c": 21.465}, "sites": [["Ca", "4e", 0, 0, 0.1586], ["Cu", "2c", "1/3", "2/3", 0.25], ["Zn", "4f", "1/3", "2/3", 0.5424], ["P", "2d", "1/3", "2/3", 0.75], ["P", "4f", "1/3", "2/3", 0.0749]], "relaxed_in": "r²SCAN", "starting_structure": "a measured one from the Crystallography Open Database"}, "values": {"net_doping_per_cm3": [1e+18, 1e+19, 1e+20, 1e+21], "seebeck_coefficient_microvolt_per_K": {"300 K": [442, 252, 102, null], "600 K": [542, 346, 162, null], "900 K": [406, 389, 200, null]}, "seebeck_coefficient_with_scattering_by_density_of_states_microvolt_per_K": {"300 K": [368, 183, 72, null], "600 K": [485, 292, 133, null], "900 K": [496, 353, 174, null]}, "seebeck_coefficient_by_axis_microvolt_per_K": {"a": {"300 K": [444, 254, 104, null], "600 K": [544, 348, 164, null], "900 K": [448, 392, 201, null]}, "c": {"300 K": [null, null, null, null], "600 K": [null, null, null, null], "900 K": [null, null, null, null]}}, "conductivity_over_relaxation_time_1e18_per_ohm_m_s": {"300 K": [0.08, 0.79, 7.4, null], "600 K": [0.075, 0.75, 7.3, null], "900 K": [0.1, 0.73, 7.1, null]}, "conductivity_over_relaxation_time_by_axis_1e18_per_ohm_m_s": {"a": {"300 K": [0.11, 1.1, 11, null], "600 K": [0.11, 1.1, 11, null], "900 K": [0.14, 1.1, 10, null]}, "c": {"300 K": [null, null, null, null], "600 K": [null, null, null, null], "900 K": [null, null, null, null]}}, "undoped_seebeck_coefficient_microvolt_per_K": {"600 K": null, "900 K": null}, "undoped_seebeck_coefficient_with_scattering_by_density_of_states_microvolt_per_K": {"600 K": 588, "900 K": 433}, "undoped_seebeck_coefficient_by_axis_microvolt_per_K": {"a": {"600 K": 240, "900 K": 158}, "c": {"600 K": null, "900 K": null}}, "undoped_conductivity_over_relaxation_time_1e18_per_ohm_m_s": {"600 K": 0.002, "900 K": 0.066}, "undoped_conductivity_over_relaxation_time_by_axis_1e18_per_ohm_m_s": {"a": {"600 K": 0.0025, "900 K": 0.086}, "c": {"600 K": null, "900 K": null}}, "undoped_carriers_of_each_sign_per_cm3": {"600 K": 1.5e+16, "900 K": 5.3e+17}, "fermi_level_below_the_valence_band_top_eV": {"300 K": [-0.06, 0.01, 0.11, null], "600 K": [-0.19, -0.06, 0.09, null], "900 K": [-0.32, -0.15, 0.05, null]}, "conductivity_mass_in_electron_masses": {"300 K": [0.35, 0.36, 0.38, null], "600 K": [0.38, 0.38, 0.39, null], "900 K": [0.39, 0.39, 0.4, null]}, "seebeck_mass_in_electron_masses": {"300 K": [0.67, 0.69, 0.79, null], "600 K": [0.73, 0.73, 0.74, null], "900 K": [0.7, 0.7, 0.69, null]}, "highest_power_factor_over_relaxation_time_1e10_W_per_m_K2_s": {"300 K": 7.7, "600 K": 19, "900 K": 30}, "doping_at_that_power_factor_per_cm3": {"300 K": 8e+19, "600 K": 1e+20, "900 K": 2e+20}, "seebeck_coefficient_at_that_power_factor_microvolt_per_K": {"300 K": 114, "600 K": 151, "900 K": 160}, "gap_of_these_bands_eV": 0.88}, "ground_state": {"method": "r²SCAN", "program": "dft", "energy_above_hull_meV_per_atom": 0, "magnetic_order": "none"}, "notes_on_the_results": {"notes": ["The bands are r²SCAN's, corrected by a fit to HSE06's own levels at 34 k-points. Near the edges the fit misses a point that is left out of it by about 4 meV, on average.", "The bands have a gap of 0.88 eV, against a gap of 0.41 eV in r²SCAN with spin–orbit coupling. HSE06 was made self-consistent on a thin k-mesh, which can widen a narrow gap by about 0.05 eV.", "The sums count the calculated bands' states within 1.2 eV of the band edges, with BoltzTraP2's limit on the Fermi function's argument (fd._FD_XMAX) set to 60. For the second set, our script finds the mean squared velocity at each energy in bins of 0.005 meV, on up to eight randomly shifted k-meshes.", "BoltzTraP2 interpolated the bands from 355 k-points that symmetry leaves distinct, and misses further points near the edges by about 4 meV. The crystal's lattice planes lie up to 21.5 Å apart, so each k-point near a band edge was put on a line of 16 across the zone, at right angles to those planes. As a check, the sums were repeated with lines of half as many, and with a Fourier series that is smoother from one line to the next, each time with other random shifts. That changes the given tables of Seebeck coefficients and conductivities by 3% or less, with a coefficient's size taken as at least 86 μV/K and at most 500. Any that it changes by over 5%, or doesn't give, is null, as is an axis's coefficient wherever its conductivity is. So is any mass or power factor that rests on one, or itself changes by over 10%, or whose best doping isn't settled.", "The undoped crystal's own electrons and holes change the coefficient by 10 μV/K or more up to 10¹⁸ per cm³ at 900 K, and the second set's often at heavier doping and lower temperature too. Those values hang on the gap, and on giving electrons and holes the same relaxation time.", "The undoped values hang on the gap, and the coefficient above all on the assumption that electrons and holes have the same relaxation time. At 600 K they hold only for a perfect crystal, since a real one's defects can outnumber so few carriers. At 300 K so few carriers cross the gap that they aren't given.", "A Seebeck coefficient is also null where the Fermi level would lie over 0.5 eV beyond the gap, which wasn't calculated.", "The values without an axis are for grains of all orientations side by side. It can conduct under 5% as well along c as it does at best, so the coefficient there is of little use, and a few carriers of the other sign can set it.", "The remaining notes are on the crystal's structure and ground state.", "In r²SCAN, a gap as narrow as this crystal's is often half the real one, or less."]}, "run_times": {"this_property": ["r²SCAN+SOC single point with band energies, 9 runs (16 atoms, 98 k-points): from 14 s (bands at 3 k-points) to 2.9 min (bands at 75 k-points) on 16 vCPUs, summing to 9.7 min.", "Gaussian-process model of a hybrid's correction to the bands, 3 runs: 2 s each on 4 vCPUs (AMD EPYC), summing to 6 s.", "HSE06+SOC single point with band energies, 3 runs (16 atoms, 16 k-points, light settings): from 97 s to 1.9 min (both of those: bands at 9 k-points) on 32 vCPUs (AMD EPYC), summing to 5.2 min.", "BoltzTraP2, band interpolation and Boltzmann transport, 3 runs (16 atoms, 13 bands): from 14 s (199 irreducible k-points) to 47 s (355 irreducible k-points) on 4 vCPUs (AMD EPYC), summing to 99 s.", "Together these used 5.5 vCPU-hours."]}}